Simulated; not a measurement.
{"formula": "CuIrTeO6", "space_group": "C2/c", "property": "orbital make-up of the electronic states", "method": {"name": "r²SCAN+U (U = 3 eV on Cu), with Löwdin's projections of the states", "program": "our DFT code", "known_error": "In our tests on eleven compounds of Cr to Ni, VASP's U, which acts on other orbitals than our DFT code's, gave the d states 1 to 9 points more of the valence edge, in one made the lowest empty state another band's, and moved the d states' centre up by up to 0.4 eV and the anion's p down by up to 0.6 in the five where those were compared, while another choice of orbitals often changes a share by 10 to 60% of itself."}, "notes": ["Our DFT code projects the states on free atoms' orbitals, made orthogonal by Löwdin's method, and our own script averages over energy, so counts and shares are approximate.", "A shell's centre is the mean energy of the middle 80% of its filled states, over all its element's atoms, and its marks are the means around their 10% and 90% points. Its count includes its share of the bonds, so a formally empty shell has one too.", "What a shell has below the lowest energy that is counted, as in the 2s bands of N, O and F, is left out, so its count can be short.", "Energies are from the Fermi level, and states are counted down to −12 eV, or −17 for Te 5s. A shell may have gaps between its marks, so its centre is a mean and needn't be a level. Weight in a distant band can pull a mark far out, and the centre too.", "The U lowers the filled states of the shell that it acts on and raises the empty ones, so these figures depend on its size.", "Densities of states are of both spins, and are converged to about 5%, except beside narrow peaks and in dips. Those at the Fermi level are averaged over about 0.1 eV, so beside a steep edge they take in its tail.", "The rest of the states lies in shells that aren't named, such as most elements' outer s, or in no orbital, as between the atoms. Most metals' empty p shells aren't projected on, so their neighbours' counts and shares take in part of that weight.", "These states are calculated without spin–orbit coupling, which would split Ir 5d and Te 5p.", "The remaining notes are on the crystal's structure and ground state.", "The magnetic orders were compared without spin–orbit coupling, which is strong on Ir, and can change which is lowest.", "r²SCAN+U can choose the wrong magnetic order, or give one to a crystal that really has none.", "With a U, an order of the d orbitals can distort a crystal far more than it really does."], "caution": "The crystal's structure or ground state is in some doubt; see the notes after the results.", "values": {"filled_shells": {"Cu 3d": {"electrons_per_atom": 9.2, "centre_eV": -4.1, "lower_mark_eV": -6.1, "upper_mark_eV": -2.3}, "Ir 5d": {"electrons_per_atom": 6.6, "centre_eV": -3.52, "lower_mark_eV": -7.5, "upper_mark_eV": -0.4}, "Te 5s": {"electrons_per_atom": 0.8, "centre_eV": -10.51, "lower_mark_eV": -11.4, "upper_mark_eV": -2.8}, "Te 5p": {"electrons_per_atom": 1.3, "centre_eV": -7.0, "lower_mark_eV": -8.1, "upper_mark_eV": -3.5}, "O 2p": {"electrons_per_atom": 4.9, "centre_eV": -4.4, "lower_mark_eV": -7.6, "upper_mark_eV": -1.7}}, "states_at_the_fermi_level_per_eV_per_atom": 0.3, "mean_states_per_eV_per_atom_in_ranges_from_the_fermi_level": {"−1.5 to 0 eV": 0.37, "−0.3 to 0 eV": 0.36, "0 to 0.3 eV": 0.25, "0 to 1.5 eV": 0.15}, "shares_at_the_fermi_level_percent": {"Ir 5d": 53, "O 2p": 38, "Cu 3d": 4, "Te 5p": 1, "Te 5s": 1, "the rest": 2}, "states_at_the_fermi_level_per_eV_per_atom_of_its_element": {"Cu 3d": 0.11, "Ir 5d": 1.44, "Te 5s": 0.016, "Te 5p": 0.028, "O 2p": 0.17}}, "structure": {"cell": {"a": 5.285, "b": 8.73, "c": 8.865, "beta": 95.22}, "sites": [["Cu", "4a", 0, 0, 0], ["Ir", "4e", 0, 0.3273, 0.25], ["Te", "4e", 0, 0.6638, 0.25], ["O", "8f", 0.133, 0.4972, 0.1352], ["O", "8f", 0.1599, 0.1794, 0.6319], ["O", "8f", 0.1659, 0.1685, 0.1295]], "relaxed_in": "r²SCAN+U (U = 3 eV on Cu)", "starting_structure": "a calculated one from the Alexandria database"}, "ground_state": {"method": "r²SCAN+U", "program": "our DFT code", "energy_above_hull_meV_per_atom": 96, "magnetic_order": "ferromagnetic", "kind_of_order_is_decided_in_this_method": false}, "notes_on_the_results": {"notes": ["Within 1.5 eV of the Fermi level the density of states, per eV and atom and averaged over about 0.1 eV, is highest (0.74) at −0.50 eV. It stays above half of that from −0.78 to −0.23 eV. Unaveraged, it is under 0.002, as in a gap or a very light band, from about +1.13 to +1.63 eV.", "The remaining notes are on the crystal's structure and ground state.", "The crystal's relaxation began in space group P-31c with 18 atoms in the primitive cell, and didn't keep that symmetry.", "The magnetic order is undecided, since the lowest states are too close to rank with confidence.", "The electrons with a U may settle in several states, and this is the lowest that a search found in this cell.", "The crystal comes out as a metal with its U, which suits insulators: a U favours moments, and an order of charges or orbitals that would open a gap can be missed.", "Spin–orbit coupling takes the ground state's density of states at the Fermi level from 0.30 to 0.37 per eV per atom."]}, "run_times": {"this_property": ["Our DFT code, r²SCAN+U single point with density of states (18 atoms, 256 k-points, 1,800-point k-mesh for the density of states, spin-polarised): 4.4 min on 16 vCPUs (AMD EPYC)."]}}